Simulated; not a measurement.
{"formula": "Cs2KMoBr6", "space_group": "Fm-3m", "property": "relaxed structure and formation energy", "method": {"name": "r²SCAN+U+rVV10 (U = 2.7 eV on Mo)", "program": "dft", "known_error": "On oxides and halides with a U in our tests, it missed measured formation enthalpies by 0.03 eV per atom and volumes by 2% on average. Its competing phases and elements may have used any of our builds. Put on one zero, their energies agreed within 0.13 meV per atom in nine of ten, but about one magnetic run in fifty ended in another state."}, "notes": ["A learned potential took the relaxation's first steps, and DFT finished it. No distortion of lower symmetry was looked for, except any that an order of spins or orbitals brings, so the crystal may be unstable against one.", "The hull is built from a list of measured and predicted phases of these elements, in the same method. Most of those were relaxed by a learned potential and then loosely by DFT, which in a few left the potential's cell as it was.", "The energies of the metals with a U, and of O₂, F₂ and Cl₂, each have a shift that is fitted to measured formation enthalpies.", "The formation energy is relative to bcc Cs, bcc K, Mo's fitted energy and solid Br₂.", "Our list of phases has no other structure of this formula, so none was compared.", "The relaxed crystal is itself among the listed phases, one from the Materials Project.", "Its gap is called direct or indirect in the zone of the magnetic cell, which is twice as large as the crystal's primitive cell and folds its bands.", "r²SCAN+U+rVV10 can choose the wrong magnetic order, or give one to a crystal that really has none."], "caution": "Some of these results are doubtful; see the notes after them.", "structure": {"cell": {"a": 11.309}, "sites": [["Cs", "8c", 0.25, 0.25, 0.25], ["K", "4a", 0, 0, 0], ["Mo", "4b", 0.5, 0.5, 0.5], ["Br", "24e", 0.2693, 0, 0]], "relaxed_in": "r²SCAN+U+rVV10 (U = 2.7 eV on Mo)", "before_relaxation": {"source": "a calculated one from the Materials Project", "space_group": "Fm-3m", "cell": {"a": 11.575}, "sites": [["Cs", "8c", 0.25, 0.25, 0.25], ["K", "4a", 0, 0, 0], ["Mo", "4b", 0.5, 0.5, 0.5], ["Br", "24e", 0.2739, 0, 0]]}}, "values": {"formation_energy_eV_per_atom": -1.612, "energy_above_hull_meV_per_atom": 15, "band_gap_eV": 3.3, "gap_is_direct": true, "least_direct_gap_eV": 3.3, "density_g_per_cm3": 4.04, "volume_Å3_per_atom": 36.16, "magnetic_order": "antiferromagnetic", "kind_of_order_is_decided_in_this_method": true, "net_moment_μB_per_formula_unit": 0.0, "dimensions_of_bonding": 3, "is_polar": false, "nearest_neighbours_Å": {"Mo–Br": 2.61, "K–Br": 3.05, "Cs–Br": 4.0}, "neighbours": {"Cs": "12 Br at 4.00 Å [CsBr₁₂ cuboctahedron]", "K": "6 Br at 3.05 Å [KBr₆ octahedron]", "Mo": "6 Br at 2.61 Å [MoBr₆ octahedron]", "Br": "1 Mo at 2.61 Å, 1 K at 3.05 Å and 4 Cs at 4.00 Å"}, "lowest_mixture_of_other_formulas": [{"formula": "Cs3Mo2Br9", "space_group": "P6_3/mmc", "share_of_atoms": 0.7, "formation_energy_eV_per_atom": -1.465, "structure_is_from": "the Materials Project"}, {"formula": "KBr", "space_group": "Fm-3m", "share_of_atoms": 0.2, "formation_energy_eV_per_atom": -1.979, "structure_is_from": "the Materials Project"}, {"formula": "CsBr", "space_group": "Pm-3m", "share_of_atoms": 0.1, "formation_energy_eV_per_atom": -2.06, "structure_is_from": "the Materials Project"}], "energy_above_that_mixture_meV_per_atom": 15}, "notes_on_the_results": {"notes": ["The spins lie 8.0 Å or more apart and hardly couple, so they would be paramagnetic at all but the lowest temperatures.", "Occupations of the d shells' natural orbitals, out of 1 for each spin, with U = 2.7 eV on Mo: Mo, majority 0.99 × 3, 0.38 × 2 and minority 0.30 × 2, 0.09 × 3.", "The gap in r²SCAN+U+rVV10 may be too narrow, but a U on Mo or W can also open a gap in a crystal that is really a metal."]}, "run_times": {"relaxation_and_ground_state": ["The learned potential PET-MAD, first guess at the structure, which DFT may not use (10 atoms): 15 s on 4 vCPUs (AMD EPYC).", "r²SCAN+U+rVV10 single point, 5 runs (spin-polarised): from 4 s (10 atoms, 16 k-points, light settings) to 10 s (20 atoms, 16 k-points, light settings) on 4 vCPUs, summing to 40 s.", "r²SCAN+U+rVV10 relaxation, 2 runs (10 atoms, spin-polarised): 12 s (3×3×3 k-mesh, 5 steps) and 15 s (128 k-points, 2 steps) on 4 vCPUs (Intel Xeon 6975P-C).", "r²SCAN+U+rVV10 relaxation, 2 runs (spin-polarised, 2 steps): 8 s (10 atoms, 5×5×5 k-mesh) and 22 s (20 atoms, 64 k-points) on 16 vCPUs (AMD EPYC).", "r²SCAN+U+rVV10 single point (10 atoms, 16 k-points, light settings): 6 s on 4 vCPUs (AMD EPYC 9R45).", "r²SCAN+U+rVV10 single point with band energies (20 atoms, 64 k-points, bands at 26 k-points, spin-polarised): 28 s on 16 vCPUs (AMD EPYC).", "r²SCAN+U+rVV10 single point with band energies (20 atoms, 64 k-points, bands at 6 k-points, spin-polarised): 47 s on 4 vCPUs (Intel Xeon Platinum 8375C).", "Together these used 24 vCPU-minutes."]}}